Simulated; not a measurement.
{"formula": "Y5Si3", "space_group": "P6_3/mcm", "property": "relaxed structure and ground state", "method": {"name": "r²SCAN", "program": "VASP 6.6.1", "in_general": "The crystal is relaxed with density functional theory in VASP, a plane-wave PAW code, using r²SCAN, a meta-GGA functional, with spin. DFT starts from a learned potential's guess (PET-MAD or PET-OMat) where that lies near the starting structure, and from the starting structure too where the guess goes far. A few collinear magnetic orders are tried wherever a moment survives, and the relaxation keeps the starting symmetry unless such an order lowers it. All this is at 0 K, for perfectly ordered crystals, without zero-point energy, spin–orbit coupling, a Hubbard U or long-range dispersion forces. VASP gives the energies, forces and stresses, and our own optimiser moves the atoms and the cell, with the stress corrected for the finite cutoff."}, "values": {"volume_Å3_per_atom": 24.76, "density_g_per_cm3": 4.43, "formation_energy_eV_per_atom": -0.786, "cohesive_energy_eV_per_atom": 5.12, "band_gap_eV": 0.0, "magnetic_order": "none"}, "structure": {"cell": {"a": 8.455, "c": 6.4}, "sites": [["Y", "4d", "1/3", "2/3", 0], ["Y", "6g", 0.2437, 0, 0.25], ["Si", "6g", 0.6062, 0, 0.25]], "relaxed_in": "r²SCAN", "starting_structure": "a calculated one from the Materials Project", "before_relaxation": {"space_group": "P6_3/mcm", "cell": {"a": 8.453, "c": 6.401}, "sites": [["Y", "4d", "1/3", "2/3", 0], ["Y", "6g", 0.2434, 0, 0.25], ["Si", "6g", 0.6061, 0, 0.25]]}}, "notes_on_the_results": {"notes": ["Relaxed Y₅Si₃: space group P6_3/mcm, 16 atoms in the primitive cell, 24.76 Å³ per atom, 4.43 g/cm³", "Neighbours: Y1 has 6 Si at 3.05 Å and 8 Y (2 at 3.20 and 6 at 3.63 Å). Y2 has 5 Si (2 at 2.91, 1 at 3.06 and 2 at 3.44 Å) and 6 Y (2 at 3.57 and 4 at 3.63 Å). Si has 9 Y (7 at 2.91 to 3.06 and 2 at 3.44 Å). The shortest Si–Si distance is 3.67 Å.", "Formation energy: −0.786 eV per atom, from hcp Y (space group P6_3/mmc, ferromagnetic in r²SCAN, unlike the real metal; the moments lower it by about 40 meV per atom) and Si (space group Fd-3m).", "Cohesive energy: 5.12 eV per atom, from free atoms. The elements' own are Y 4.13, Si 4.67. These all leave out spin–orbit coupling, which usually lowers a free atom's energy more than a bound one's, and so would probably lower the crystal's cohesive energy by up to about 0.03 eV per atom.", "Magnetism: no moments. Weak ones appear on a coarse mesh of k-points, but not on the finest.", "Band gap (r²SCAN): none, so it is a metal. The density of states at the Fermi level, averaged over about 0.1 eV, is 0.52 per eV per atom."]}, "run_times": {"this_calculation": ["VASP, r²SCAN single point, 3 runs (16 atoms, light settings): from 2.8 min (80 k-points) to 7.4 min (80 k-points, spin-polarised) on 4 vCPUs (Intel Xeon), summing to 14 min.", "VASP, r²SCAN single point (16 atoms, 175 k-points, spin-polarised): 7.8 min on 16 vCPUs (Intel Xeon).", "The learned potential PET-OMat, finite-difference Hessian to precondition DFT's relaxation (16 atoms): 10 s on 4 vCPUs (Intel Xeon).", "VASP, r²SCAN relaxation (16 atoms, 80 k-points, spin-polarised, 3 steps): 9.9 min on 16 vCPUs (Intel Xeon).", "VASP, r²SCAN single point with band energies (16 atoms, 150 k-points, bands at 64 k-points): 5.0 min on 16 vCPUs (Intel Xeon).", "Together these used 7.0 vCPU-hours."]}}